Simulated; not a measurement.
{"formula": "Ca2Ir4ZnP3", "space_group": "P-4m2", "property": "electric field gradients and quadrupole couplings", "method": {"name": "r²SCAN", "program": "our DFT code", "known_error": "In our tests on 74 crystals, 83 quadrupole couplings of various elements lay typically 10% from the measured ones, and within 25% four times in five, though small ones can be far off."}, "notes": ["The gradients are for atoms at rest. Vzz is the tensor's principal value of largest size. A coupling is the size of eQVzz/h, for the isotope's tabulated quadrupole moment Q (Stone, IAEA, INDC(NDS)-0833, 2021). A site's number counts its element's sites in the structure's order. The gradients are calculated with harder PAW data than usual, which can change the gradients at elements other than Ir by about a tenth.", "Spin–orbit coupling is left out, which can move the gradients at and beside Ir. In our tests it moved some heavy elements' by next to nothing, and Bi's in Bi₂Se₃ by over half."], "caution": "Some of these results are doubtful; see the notes after them.", "structure": {"cell": {"a": 4.071, "c": 9.814}, "sites": [["Ca", "2g", 0, 0.5, 0.2547], ["Ir", "1a", 0, 0, 0], ["Ir", "1b", 0.5, 0.5, 0], ["Ir", "2g", 0, 0.5, 0.6369], ["Zn", "1c", 0.5, 0.5, 0.5], ["P", "1d", 0, 0, 0.5], ["P", "2g", 0, 0.5, 0.8655]], "relaxed_in": "r²SCAN", "starting_structure": "a calculated one from the Alexandria database"}, "values": {"sites": {"Ca": {"Vzz_1e21_V_per_m2": 1.34, "asymmetry": 0.12, "isotope": "43Ca", "quadrupole_coupling_size_MHz": 1.32, "highest_NQR_line_MHz": 0.282}, "Zn": {"Vzz_1e21_V_per_m2": -0.13, "asymmetry": 0.0, "isotope": "67Zn", "quadrupole_coupling_size_MHz": 0.371, "highest_NQR_line_MHz": 0.111}, "P1": {"Vzz_1e21_V_per_m2": -0.23, "asymmetry": 0.0}, "P2": {"Vzz_1e21_V_per_m2": -3.67, "asymmetry": 0.33}}}, "ground_state": {"method": "r²SCAN", "program": "our DFT code", "energy_above_hull_meV_per_atom": 58, "magnetic_order": "none"}, "notes_on_the_results": {"notes": ["By Löwdin's projections, Ir1's d orbitals hold 8.11 electrons, and dxy + dx²−y² − (dxz + dyz)/2 − dz² is −0.28, with z along the axis of Vzz; Ir2's d orbitals hold 8.10 electrons, and dxy + dx²−y² − (dxz + dyz)/2 − dz² is −0.18, with z along the axis of Vzz; Ir3's d orbitals hold 8.28 electrons, and dxy + dx²−y² − (dxz + dyz)/2 − dz² is −0.18, with z along the axis of Vzz. These counts move charge from anions to cations, so they compare only between sites with like neighbours, and to about 0.03 electron. A positive imbalance makes Vzz more positive, but uneven p orbitals, which aren't counted, often outweigh it.", "The gradient at Ir1, Ir2 and Ir3 is less sure than the known error says. In our repeats of gradients over 0.3 × 10²¹ V/m² that passed our other checks, our DFT code's and VASP's sizes differed by over a quarter at 17 of 48 sites of Ni and 12 of 44 of Ir, against 4% of all others.", "At Ca, Zn, P1 and P2, a coarser mesh of k-points may change the gradient by up to a quarter, or by 0.04 × 10²¹ V/m² where it is small."]}, "run_times": {"this_property": ["Our DFT code, r²SCAN single point with electric field gradients (10 atoms, 2,352 k-points, 800 eV cutoff): 92 s on 16 vCPUs (AMD EPYC).", "Our DFT code, r²SCAN single point with electric field gradients (10 atoms, 1,152 k-points, 800 eV cutoff): 4.6 min on 4 vCPUs (AMD EPYC).", "Our DFT code, r²SCAN single point (10 atoms, 576 k-points): 38 s on 4 vCPUs (AMD EPYC).", "Together these used 46 vCPU-minutes."]}}